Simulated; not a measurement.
{"formula": "PtS", "space_group": "P4_2/m", "property": "point defect", "of": {"defect": "interstitial Li"}, "method": {"name": "r²SCAN supercell at one k-point, searched from several starting structures in PBEsol, corrected for its size, and set against HSE06's band edges", "program": "VASP 6.6.1, with our DFT code for the band edges and the permittivity, and pydefect 0.10.1 for the correction", "known_error": "This sort of defect wasn't checked systematically, but donors' levels deeper than 0.1 eV were 0.4 eV from measured ones on average, and anion vacancies' 0.6 eV; formation energies were 0.5 eV off for Schottky and Frenkel pairs, nearly all in halides, and a like calculation of neutral oxygen vacancies was 0.8 eV off."}, "notes": ["Charges from +1 to −1 were calculated, in a supercell of 64 atoms whose images lie 11.3 Å apart. There, at one mean-value k-point, away from Γ, VASP relaxed eight defect structures with PBEsol, and then, with r²SCAN, the best at each charge that the defect held. A relaxation stops, often at its first step in the second functional, once it is predicted to gain under 4 meV more in the first or 8 meV in the second, and that gain is counted. One that runs out of steps may have up to 50 meV left. The size correction (after Kumagai and Oba) uses a static permittivity of 15.3 to 15.9 by axis, from our DFT code's perturbation theory with r²SCAN. That functional gives this crystal a direct gap of only 0.54 eV, so the permittivity is a rough one, from a coarse k-mesh that avoids the points of high symmetry.", "This method can miss carriers that trap themselves on low-spin Co in its oxides, so it may miss one on Pt here, and a shallow level may in truth be deep.", "Only its likeliest places were calculated, so a lower one may have been missed. Only the nearest neighbours are listed, so longer bonds may be left out.", "The remaining notes are on the crystal's structure and ground state.", "A real form can lie above another if it is made at high pressure or temperature. DFT can also misrank two forms, as r²SCAN puts rutile above anatase, and hcp Co above bcc."], "caution": "The crystal's structure or ground state is in some doubt; see the notes after the results.", "structure": {"cell": {"a": 6.45, "c": 6.616}, "sites": [["Pt", "2c", 0, 0.5, 0], ["Pt", "2e", 0, 0, 0.25], ["Pt", "4j", 0.4709, 0.2556, 0], ["S", "8k", 0.1937, 0.3072, 0.2269]], "relaxed_in": "r²SCAN", "starting_structure": "a calculated one from the Materials Project"}, "values": {"host_band_gap_eV": 1.25, "stable_charges": [1, 0], "transition_levels": [{"charges": "+1/0", "above_valence_band_eV": 1.21, "below_conduction_band_eV": 0.04, "kind": "shallow donor"}], "formation_energy_with_fermi_level_at_valence_band_top_eV": {"+1": 0.17, "0": 1.39}, "formation_energy_with_fermi_level_in_mid_gap_eV": 0.8, "growth_for_these_energies": {"favours_the_defect": "most", "chemical_potentials_from_elements_at_0_K_eV": {"Li": -1.78}, "in_equilibrium_with": ["solid LiPt₇ from the Materials Project", "solid Li₂S from the Materials Project"]}}, "ground_state": {"method": "r²SCAN", "program": "our DFT code", "energy_above_hull_meV_per_atom": 36, "magnetic_order": "none"}, "notes_on_the_results": {"notes": ["Aligned by the mean electrostatic potential, HSE06's valence-band top lies 0.56 eV below r²SCAN's, and its conduction-band bottom 0.30 eV above r²SCAN's, whose gap is 0.39 eV with the supercell's settings. These values leave out spin–orbit coupling, which narrows the ground state's gap by 0.07 eV. Unless it is said below, a deep level stays put while those edges move, so its depth changes by that edge's shift.", "The level (+1/0) is shallow: no deeper state of its electron was found by a search that began in PBEsol, and a hydrogen-like model with a calculated band mass of 0.69 free-electron masses binds it by roughly 0.039 eV.", "At a charge of +1, it has 4 S at 2.32 to 2.59 Å and 4 Pt at 2.37 to 2.53 Å.", "From its element at 0 K, whatever else that would form, it costs 1.78 eV less.", "The remaining notes are on the crystal's structure and ground state.", "The crystal lies 36 meV per atom above another structure of this formula, a measured one (COD 1011334) in space group P4_2/mmc.", "In r²SCAN, a gap as narrow as this crystal's is often half the real one, or less."]}, "run_times": {"this_property": ["Our DFT code, r²SCAN single point (16 atoms, 36 k-points): 6 s on 4 vCPUs (AMD EPYC).", "Our DFT code, HSE06 single point with band energies (16 atoms, 54 k-points, bands at 5 k-points): 1.7 min on 16 vCPUs (AMD EPYC).", "Our DFT code, r²SCAN single point with band energies (16 atoms, 5×5×5 k-mesh, bands at 4 k-points): 14 s on 4 vCPUs (AMD EPYC).", "Our DFT code, r²SCAN DFPT permittivity and Born charges with their ground state (16 atoms, 32 k-points): 2.5 min on 16 vCPUs (AMD EPYC).", "Our DFT code, r²SCAN DFPT Γ-point phonons with their ground state (16 atoms, 32 k-points): 10 min on 16 vCPUs (AMD EPYC).", "pydefect, finite-size charge corrections, 8 runs: 1 to 3 s each on 4 vCPUs, summing to 13 s.", "Its runs, timed or not, include those on the perfect crystal, and any on an element, but not those behind its hull of competing phases."]}}